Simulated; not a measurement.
{"formula": "Ta8NbW2", "space_group": "C2/m", "property": "plasma frequency and Fermi velocity", "method": {"name": "r²SCAN", "program": "The DFT code and BoltzTraP2 26.3.1", "known_error": "In our tests on 28 metals, its plasma frequencies missed the measured ones by 13% in the median and were mostly too high, most of all in the magnets Fe and FeSn, at 1.7 and 2.6 times the measured."}, "notes": ["BoltzTraP2 interpolated the bands from 13371 irreducible k-points. The sums over the Fermi surface are at 300 K, without spin–orbit coupling. The plasma frequency is Drude's, unscreened. All electrons are taken to have one mean free path λ, which isn't calculated. Correlations that make electrons heavier are left out."], "structure": {"cell": {"a": 13.486, "b": 4.648, "c": 7.098, "beta": 119.55}, "sites": [["Ta", "4i", 0.095, 0, 0.4569], ["Ta", "4i", 0.1821, 0, 0.9204], ["Ta", "4i", 0.3604, 0, 0.8087], ["Ta", "4i", 0.4506, 0, 0.2734], ["Nb", "2a", 0, 0, 0], ["W", "4i", 0.2743, 0, 0.3638]], "relaxed_in": "r²SCAN", "starting_structure": "a calculated one from the Alexandria database"}, "values": {"plasma_frequency_eV": 5.68, "rms_fermi_velocity_1e5_m_per_s": 4.67, "resistivity_times_mean_free_path_1e-16_ohm_m2": 7.8, "lowest_plasma_frequency_eV": 5.46, "highest_plasma_frequency_eV": 6.09, "resistivity_times_mean_free_path_along_best_axis_1e-16_ohm_m2": 7.03, "resistivity_times_mean_free_path_along_worst_axis_1e-16_ohm_m2": 8.33}, "ground_state": {"method": "r²SCAN", "program": "dft", "energy_above_hull_meV_per_atom": 6, "magnetic_order": "none"}, "notes_on_the_results": {"notes": ["The plasma frequency is 6.09 eV at 24° from [101], 5.47 at 14° from [10−1] and 5.46 along b, with a root mean square of 5.68. On their own k-mesh, these sums have 1.00 states per eV and atom at the Fermi level.", "The resistivity times λ is 7.03 × 10⁻¹⁶ Ω m² at 29° from the normal to the ab plane, 8.18 along b and 8.33 at 9° from [10−1], with a harmonic mean of 7.80."]}, "run_times": {"this_property": ["r²SCAN single point with band energies, 26 runs (11 atoms, 240 k-points): from 14 s (bands at 112 k-points) to 56 s (bands at 1,216 k-points) on 16 vCPUs, summing to 15 min.", "BoltzTraP2, band interpolation and Boltzmann transport, 4 runs (11 atoms): from 6 s (10 bands, 112 irreducible k-points) to 46 s (11 bands, 2,240 irreducible k-points) on 4 vCPUs (AMD EPYC), summing to 75 s.", "BoltzTraP2, band interpolation and Boltzmann transport, 2 runs (11 atoms, 11 bands): 1.8 min (6,298 irreducible k-points) and 11 min (13,371 irreducible k-points) on 32 vCPUs (Intel Xeon).", "Together these used 11 vCPU-hours."]}}